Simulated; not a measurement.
{"formula": "MnAl2Se3S", "space_group": "P1", "property": "effective masses", "method": {"name": "r²SCAN without spin–orbit coupling or phonons, as the bare bands' conductivity masses, averaged over each edge's carriers at 300 K", "program": "The DFT code and BoltzTraP2 26.3.1", "known_error": "We have no test on magnets, whose masses depend strongly on the functional."}, "notes": ["A carrier's mass is the harmonic mean over directions.", "The distance to the next band is the least at one k-point, among the states within 0.1 eV of the edge.", "The moments are held in their order, which a real crystal may have lost at 300 K. Another order, even of nearly the same energy, can halve or double a heavy mass.", "The remaining notes are on the crystal's structure and ground state.", "r²SCAN can choose the wrong magnetic order, or give one to a crystal that really has none."], "caution": "The crystal's structure or ground state is in some doubt; see the notes after the results.", "structure": {"cell": {"a": 5.628, "b": 5.679, "c": 6.631, "alpha": 115.28, "beta": 114.29, "gamma": 90.54}, "sites": [["Mn", "1a", 0, 0, 0], ["Al", "1a", 0.2418, 0.7312, 0.4868], ["Al", "1a", 0.4846, 0.4861, 0.9951], ["Se", "1a", 0.1123, 0.5899, 0.7261], ["Se", "1a", 0.6003, 0.1188, 0.7272], ["Se", "1a", 0.8598, 0.8613, 0.2601], ["S", "1a", 0.3692, 0.389, 0.2463]], "relaxed_in": "r²SCAN", "starting_structure": "a calculated one from the Open Quantum Materials Database"}, "values": {"electron_mass_mₑ": 2.4, "electron_masses_by_direction_mₑ": {"at 7° from [1−1−1]": 1.5, "at 25° from the normal to the bc plane": 2.4, "at 18° from [01−1]": 5.1}, "electron_density_of_states_mass_mₑ": 2.4, "effective_density_of_conduction_states_at_300_K_per_cm3": 9.3e+19, "distance_to_the_next_conduction_band_of_its_spin_eV": 0.01, "hole_mass_mₑ": 2.7, "hole_masses_by_direction_mₑ": {"at 15° from [1−1−1]": 1.4, "at 22° from [110]": 4.0, "at 13° from [101]": 6.9}, "hole_density_of_states_mass_mₑ": 5.4, "effective_density_of_valence_states_at_300_K_per_cm3": 3.2e+20, "distance_to_the_next_valence_band_of_its_spin_eV": 0.14}, "ground_state": {"method": "r²SCAN", "program": "dft", "energy_above_hull_meV_per_atom": 3, "magnetic_order": "antiferromagnetic"}, "notes_on_the_results": {"notes": ["The magnetic cell is twice as large as the crystal's primitive cell. That folds the bands, so the next band can be the same one, brought from another wavevector.", "The remaining notes are on the crystal's structure and ground state.", "Without a U, the gap in r²SCAN of a compound with moments on an open d shell can be several times too narrow."]}, "run_times": {"this_property": ["r²SCAN single point with band energies, 6 runs (14 atoms, 140 k-points, spin-polarised): from 23 s (bands at 1 k-point) to 2.1 min (bands at 268 k-points) on 16 vCPUs (AMD EPYC), summing to 7.5 min.", "BoltzTraP2, band interpolation and Boltzmann transport (14 atoms, 16 bands, 616 irreducible k-points): 12 s on 4 vCPUs (AMD EPYC).", "Together these used 2.0 vCPU-hours."]}}